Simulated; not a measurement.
{"material": "Sr₀.₅Pb₀.₅Ti₀.₅Ge₀.₅O₃/K₀.₅Na₀.₅TaO₃ on SrTiO₃(001)", "family": "junctions of perovskite oxides", "design": {"substrate": "SrTiO3", "face": "001", "first": "Sr0.5Pb0.5Ti0.5Ge0.5O3", "second": "K0.5Na0.5TaO3"}, "junction": "Sr₀.₅Pb₀.₅Ti₀.₅Ge₀.₅O₃/K₀.₅Na₀.₅TaO₃ on SrTiO₃(001)", "structure": "perovskite", "substrate": "SrTiO₃", "face": "(001)", "method": {"program": "dft", "version": "0.2.0 for most permittivities and relaxations of superlattices", "settings": "PAW at 520 eV. Each layer is relaxed in r²SCAN as a strained bulk crystal. Its band edges are those of a dielectric-dependent hybrid, which is PBE0 with its share of exact exchange set once to the inverse of the layer's electronic permittivity in r²SCAN. r²SCAN adds the shifts from a finer k-mesh and from spin–orbit coupling. The potentials at the atoms of an r²SCAN superlattice line up the two layers, whose middles are held while the interfaces relax, and the barriers are the mean of its two interfaces'."}, "check_against_measurements": {"summary": "The barrier for holes was compared with five measured junctions (Schafranek et al., 2011; Treske et al., 2015; Baniecki et al., 2017; Kim et al., 2019; Hoffmann et al., 2026), which are too few for a verdict. Two of the five are photoemission values that their authors think 0.3 and 0.4 eV too small, and two more junctions were left out since laboratories disagree. Its mean error was 0.58 eV in a value, more than the measured values' mean size of 0.34 eV, and 0.43 eV in a change between two junctions, which beats predicting no change (0.73 eV) only through one of the five. Two barriers calculated as 1.1 eV were measured as 0.16 and 0.30 eV, and one calculated as −0.54 eV as 0.15 eV. HSE06, which hadn't been chosen beforehand, did better on the same five, with 0.37 eV in a value and 0.16 eV in a change. The barrier for electrons did worse than predicting no change, with a mean error of 1.2 eV on six junctions, whose values were derived from valence offsets and gaps, or from tunnelling fits that their authors call underestimates (Kim et al., 2017 and 2019; Cho et al., 2021). Alloys and the gaps are unchecked.", "properties": {"barrier for holes": {"bar": "missed, with too few cases, an error in a change of 0.43 eV, against a bar of 0.35 and 0.73 for predicting no change, and an error in a value of 0.58 eV, against a bar of 0.17", "least_change_taken_as_resolved": "0.75 eV"}}, "failed": {"barrier for electrons": "an error in a change of 0.83 eV, against a bar of 0.13 and 0.27 for predicting no change"}}, "warnings": "An alloy is one small ordered cell, the interfaces are undoped, and the atoms don't vibrate. Whether a layer could be grown, or would relax its strain, separate or take another structure, is untested. Each bulk layer keeps a centre of inversion, so a ferroelectric is calculated unpolarised. The superlattice's free planes can polarise. In five junctions with a titanate, barring their moves in the plane changed the r²SCAN line-up by up to 0.05 eV. Relaxed in the DFT code's r²SCAN, eleven alloys' lattice constants lay from 0.1% below to 0.8% above the interpolated ones, so an alloy's strains can be out by that much. Two B cations in equal amounts are in rock-salt order, whose gap may be far from a random alloy's. The layers share an AO plane at one interface and a BO₂ plane at the other, and the barriers are the mean of the two. Those planes leave no charge even where the cations' valences differ, so any electron gas is left out.", "definitions": "The barrier for electrons is the second layer's conduction edge less the first's, and that for holes is the first's valence edge less the second's. Of the four methods, the last is the result, and the only one that the check against measurements speaks of. The substrate only sets the lattice in the plane. Strain is positive under tension, against a lattice that in an alloy is interpolated linearly between calculated ones.", "barriers_from_the_first_layer_into_the_second_eV": {"r²SCAN": {"electrons": -0.528, "holes": 0.803}, "HSE06": {"electrons": -0.716, "holes": 1.021}, "dielectric-dependent hybrid": {"electrons": -0.587, "holes": 1.133}, "that hybrid with spin–orbit coupling": {"electrons": -0.704, "holes": 1.151}}, "calculated_alignment": "staggered (type II)", "layers": [{"material": "Sr₀.₅Pb₀.₅Ti₀.₅Ge₀.₅O₃", "is_an_ordered_model_of_an_alloy": true, "strains_along_the_cell_vectors_in_the_plane_percent": [0.91, 0.91], "principal_strains_in_the_plane_percent": [0.91, 0.91], "strain_along_the_growth_percent": -0.78, "mean_bonds_A": {"Ti–O": 1.973, "Ge–O": 1.911}, "mean_B_O_B_angles_degrees": {"in the plane": 178.7, "across the plane": 179.9}, "electronic_permittivity_r2scan": 5.58, "share_of_exact_exchange": 0.179, "orbitals_of_the_edges_r2scan": {"valence": {"O 2p": 0.711, "Pb 6s": 0.285}, "conduction": {"O 2s": 0.017, "O 2p": 0.074, "Ti 3d": 0.855, "Ge 4s": 0.006, "Pb 6p": 0.046}}, "gap_eV": {"r²SCAN": 2.53, "HSE06": 3.456, "dielectric-dependent hybrid": 3.603, "that hybrid with spin–orbit coupling": 3.562}, "structure_before_relaxing_A": {"symbols": ["O", "O", "O", "O", "O", "O", "O", "O", "O", "O", "O", "O", "Ti", "Ge", "Ge", "Ti", "Sr", "Pb", "Sr", "Pb"], "cell": [[5.524, 0.0, 0.0], [0.0, 5.524, 0.0], [0.0, 0.0, 7.699878]], "positions": [[1.2429, 1.5191, -0.192482], [4.0049, 1.2429, 0.192482], [1.5191, 4.2811, -0.192482], [4.2811, 4.0049, 0.192482], [0.276221, 0.0, 1.924969], [2.485779, 2.762, 1.924969], [1.2429, 1.5191, 4.042421], [4.0049, 1.2429, 3.657457], [1.5191, 4.2811, 4.042421], [4.2811, 4.0049, 3.657457], [-0.276221, 0.0, 5.774908], [3.038221, 2.762, 5.774908], [0.0, 0.0, 0.0], [2.762, 2.762, 0.0], [0.0, 0.0, 3.849939], [2.762, 2.762, 3.849939], [2.762, 0.0, 1.924969], [0.0, 2.762, 1.924969], [2.762, 0.0, 5.774908], [0.0, 2.762, 5.774908]]}, "structure_after_relaxing_A": {"symbols": ["O", "O", "O", "O", "O", "O", "O", "O", "O", "O", "O", "O", "Ti", "Ge", "Ge", "Ti", "Sr", "Pb", "Sr", "Pb"], "cell": [[5.524, 0.0, 0.0], [0.0, 5.524, 0.0], [-4.1e-05, 5.7e-05, 7.681827]], "positions": [[1.418137, 1.387042, 7.680424], [4.10577, 1.386937, 0.001388], [1.418189, 4.13712, 7.680439], [4.105822, 4.137015, 0.001403], [0.001929, 8.1e-05, 1.9518], [2.760151, 2.762018, 1.889098], [1.374991, 1.343854, 3.842298], [4.148897, 1.343774, 3.839563], [1.375062, 4.180283, 3.842264], [4.148968, 4.180203, 3.839529], [5.52203, -2.4e-05, 5.730027], [2.763808, 2.762039, 5.792729], [0.0, -0.0, 0.0], [2.762, 2.762, 0.0], [-2e-05, 2.9e-05, 3.840913], [2.76198, 2.762029, 3.840913], [2.761748, -5e-06, 1.920438], [-0.000295, 2.762046, 1.92047], [2.762211, 6.2e-05, 5.761389], [0.000254, 2.762011, 5.761357]]}}, {"material": "K₀.₅Na₀.₅TaO₃", "is_an_ordered_model_of_an_alloy": true, "strains_along_the_cell_vectors_in_the_plane_percent": [-0.77, -0.77], "principal_strains_in_the_plane_percent": [-0.77, -0.77], "strain_along_the_growth_percent": 1.34, "mean_bonds_A": {"Ta–O": 1.974}, "mean_B_O_B_angles_degrees": {"in the plane": 168.3, "across the plane": 180.0}, "electronic_permittivity_r2scan": 4.78, "share_of_exact_exchange": 0.209, "orbitals_of_the_edges_r2scan": {"valence": {"O 2p": 0.999}, "conduction": {"O 2p": 0.012, "Ta 5d": 0.988}}, "gap_eV": {"r²SCAN": 2.805, "HSE06": 3.76, "dielectric-dependent hybrid": 4.149, "that hybrid with spin–orbit coupling": 4.009}, "structure_before_relaxing_A": {"symbols": ["O", "O", "O", "O", "O", "O", "O", "O", "O", "O", "O", "O", "Ta", "Ta", "Ta", "Ta", "K", "Na", "K", "Na"], "cell": [[5.524, 0.0, 0.0], [0.0, 5.524, 0.0], [0.0, 0.0, 7.909714]], "positions": [[1.2429, 1.5191, -0.197741], [4.0049, 1.2429, 0.197741], [1.5191, 4.2811, -0.197741], [4.2811, 4.0049, 0.197741], [0.276203, 0.0, 1.977429], [2.485797, 2.762, 1.977429], [1.5191, 1.2429, 4.152598], [4.2811, 1.5191, 3.757116], [1.2429, 4.0049, 4.152598], [4.0049, 4.2811, 3.757116], [-0.276203, 0.0, 5.932286], [3.038203, 2.762, 5.932286], [0.0, 0.0, 0.0], [2.762, 2.762, 0.0], [0.0, 0.0, 3.954857], [2.762, 2.762, 3.954857], [2.762, 0.0, 1.977429], [0.0, 2.762, 1.977429], [2.762, 0.0, 5.932286], [0.0, 2.762, 5.932286]]}, "structure_after_relaxing_A": {"symbols": ["O", "O", "O", "O", "O", "O", "O", "O", "O", "O", "O", "O", "Ta", "Ta", "Ta", "Ta", "K", "Na", "K", "Na"], "cell": [[5.524, 0.0, 0.0], [0.0, 5.524, 0.0], [0.0, -4e-05, 7.978553]], "positions": [[1.226007, 1.535953, 7.9787], [4.015701, 1.253702, -0.0001], [1.508299, 4.270257, 7.978653], [4.297993, 3.988006, -0.000147], [-0.000165, -1e-05, 1.994638], [2.762197, 2.76199, 1.994638], [1.508299, 1.253682, 3.989176], [4.297993, 1.535973, 3.989424], [1.226007, 3.987986, 3.989129], [4.015701, 4.270278, 3.989376], [5.524165, -3e-05, 5.983914], [2.761803, 2.76197, 5.983914], [0.0, 0.0, -0.0], [2.762, 2.762, -0.0], [0.0, -2e-05, 3.989276], [2.762, 2.76198, 3.989276], [2.761964, -1e-05, 1.994638], [-5e-05, 2.76199, 1.994638], [2.762036, -3e-05, 5.983914], [5e-05, 2.76197, 5.983914]]}}], "superlattice": {"thicknesses_A": {"K₀.₅Na₀.₅TaO₃": 21.9, "Sr₀.₅Pb₀.₅Ti₀.₅Ge₀.₅O₃": 25.0}, "atoms_held": [1, 3, 6, 8, 11, 14, 17, 20, 23, 26, 29, 31, 34, 36, 39, 42, 45, 48, 51, 53, 56, 59, 63, 66, 70, 73, 76, 79, 82, 85, 89, 92, 95, 98, 102, 105, 108, 111, 115, 118], "structure_before_relaxing_A": {"symbols": ["O", "O", "O", "O", "O", "O", "O", "O", "O", "O", "O", "O", "O", "O", "O", "O", "O", "O", "O", "O", "O", "O", "O", "O", "O", "O", "O", "O", "O", "O", "O", "O", "O", "Ta", "Ta", "Ta", "Ta", "Ta", "Ta", "Ta", "Ta", "Ta", "Ta", "Ta", "K", "K", "K", "Na", "Na", "Na", "K", "K", "Na", "Na", "Na", "O", "O", "O", "O", "O", "O", "O", "O", "O", "O", "O", "O", "O", "O", "O", "O", "O", "O", "O", "O", "O", "O", "O", "O", "O", "O", "O", "O", "O", "O", "O", "O", "O", "O", "O", "O", "O", "O", "O", "Ti", "Ti", "Ti", "Ge", "Ge", "Ge", "Ge", "Ge", "Ge", "Ge", "Ti", "Ti", "Ti", "Sr", "Sr", "Sr", "Pb", "Pb", "Pb", "Sr", "Sr", "Sr", "Sr", "Pb", "Pb", "Pb"], "cell": [[5.524, 0.0, 0.0], [0.0, 5.524, 0.0], [-0.000133, 7.5e-05, 46.906958]], "positions": [[1.226007, 1.535993, 0.000147], [1.226007, 1.535953, 7.9787], [1.226007, 1.535913, 15.957253], [4.015701, 1.253662, 7.978453], [4.015701, 1.253622, 15.957006], [1.508299, 4.270297, 0.0001], [1.508299, 4.270257, 7.978653], [1.508299, 4.270217, 15.957206], [4.297993, 3.987966, 7.978406], [4.297993, 3.987926, 15.956959], [5.523835, 5.52399, 1.994638], [5.523835, 5.52395, 9.973191], [5.523835, 5.52391, 17.951744], [2.762197, 2.76199, 1.994638], [2.762197, 2.76195, 9.973191], [2.762197, 2.76191, 17.951744], [1.508299, 1.253682, 3.989176], [1.508299, 1.253642, 11.967729], [1.508299, 1.253602, 19.946282], [4.297993, 1.535973, 3.989424], [4.297993, 1.535933, 11.967977], [4.297993, 1.535893, 19.94653], [1.226007, 3.987986, 3.989129], [1.226007, 3.987946, 11.967682], [1.226007, 3.987906, 19.946235], [4.015701, 4.270278, 3.989376], [4.015701, 4.270238, 11.967929], [4.015701, 4.270198, 19.946482], [0.000165, 5.52397, 5.983914], [0.000165, 5.52393, 13.962467], [2.761803, 2.76197, 5.983914], [2.761803, 2.76193, 13.962467], [2.761803, 2.76189, 21.94102], [0.0, 0.0, 0.0], [0.0, 5.52396, 7.978553], [0.0, 5.52392, 15.957106], [2.762, 2.76196, 7.978553], [2.762, 2.76192, 15.957106], [0.0, 5.52398, 3.989276], [0.0, 5.52394, 11.967829], [0.0, 5.5239, 19.946382], [2.762, 2.76198, 3.989276], [2.762, 2.76194, 11.967829], [2.762, 2.7619, 19.946382], [2.761964, 5.52399, 1.994638], [2.761964, 5.52395, 9.973191], [2.761964, 5.52391, 17.951744], [5.52395, 2.76199, 1.994638], [5.52395, 2.76195, 9.973191], [-5e-05, 2.76191, 17.951744], [2.762036, 5.52397, 5.983914], [2.762036, 5.52393, 13.962467], [5e-05, 2.76197, 5.983914], [5e-05, 2.76193, 13.962467], [5e-05, 2.76189, 21.94102], [1.418168, 1.386889, 23.860075], [1.418127, 1.386946, 31.541902], [1.418086, 1.387003, 39.223729], [4.10576, 1.386841, 23.862866], [4.105719, 1.386898, 31.544693], [4.105678, 1.386955, 39.22652], [4.10577, 1.386937, 0.001388], [1.41822, 4.136967, 23.86009], [1.418179, 4.137024, 31.541917], [1.418138, 4.137081, 39.223744], [4.105812, 4.136919, 23.862881], [4.105771, 4.136976, 31.544708], [4.10573, 4.137033, 39.226535], [4.105822, 4.137015, 0.001403], [0.001919, 5.523985, 25.813278], [0.001878, 5.524042, 33.495105], [0.001837, 9.9e-05, 41.176932], [2.760141, 2.761922, 25.750576], [2.7601, 2.761979, 33.432403], [2.760059, 2.762036, 41.11423], [1.374981, 1.343758, 27.703776], [1.37494, 1.343815, 35.385603], [1.374899, 1.343872, 43.06743], [4.148887, 1.343678, 27.701041], [4.148846, 1.343735, 35.382868], [4.148805, 1.343792, 43.064695], [1.375052, 4.180187, 27.703742], [1.375011, 4.180244, 35.385569], [1.37497, 4.180301, 43.067396], [4.148958, 4.180107, 27.701007], [4.148917, 4.180164, 35.382834], [4.148876, 4.180221, 43.064661], [5.522061, 5.523823, 21.909678], [5.52202, 5.52388, 29.591505], [5.521979, 5.523937, 37.273332], [5.521938, 5.523994, 44.955159], [2.763798, 2.761943, 29.654207], [2.763757, 2.762, 37.336034], [2.763716, 2.762057, 45.017861], [-1e-05, 5.523904, 23.861478], [-5.1e-05, 5.523961, 31.543305], [-9.2e-05, 5.524018, 39.225132], [2.76199, 2.761904, 23.861478], [2.761949, 2.761961, 31.543305], [2.761908, 2.762018, 39.225132], [2.762, 2.762, 0.0], [-3e-05, 5.523933, 27.702391], [-7.1e-05, 5.52399, 35.384218], [-0.000112, 5.524047, 43.066045], [2.76197, 2.761933, 27.702391], [2.761929, 2.76199, 35.384218], [2.761888, 2.762047, 43.066045], [2.761738, 5.523899, 25.781916], [2.761697, 5.523956, 33.463743], [2.761656, 5.524013, 41.14557], [5.523695, 2.76195, 25.781948], [5.523654, 2.762007, 33.463775], [5.523613, 2.762064, 41.145602], [2.762242, 5.523909, 21.94104], [2.762201, 5.523966, 29.622867], [2.76216, 5.524023, 37.304694], [2.762119, 8e-05, 44.986521], [0.000244, 2.761915, 29.622835], [0.000203, 2.761972, 37.304662], [0.000162, 2.762029, 44.986489]]}, "structure_after_relaxing_A": {"symbols": ["O", "O", "O", "O", "O", "O", "O", "O", "O", "O", "O", "O", "O", "O", "O", "O", "O", "O", "O", "O", "O", "O", "O", "O", "O", "O", "O", "O", "O", "O", "O", "O", "O", "Ta", "Ta", "Ta", "Ta", "Ta", "Ta", "Ta", "Ta", "Ta", "Ta", "Ta", "K", "K", "K", "Na", "Na", "Na", "K", "K", "Na", "Na", "Na", "O", "O", "O", "O", "O", "O", "O", "O", "O", "O", "O", "O", "O", "O", "O", "O", "O", "O", "O", "O", "O", "O", "O", "O", "O", "O", "O", "O", "O", "O", "O", "O", "O", "O", "O", "O", "O", "O", "O", "Ti", "Ti", "Ti", "Ge", "Ge", "Ge", "Ge", "Ge", "Ge", "Ge", "Ti", "Ti", "Ti", "Sr", "Sr", "Sr", "Pb", "Pb", "Pb", "Sr", "Sr", "Sr", "Sr", "Pb", "Pb", "Pb"], "cell": [[5.524, 0.0, 0.0], [0.0, 5.524, 0.0], [-0.000133, 7.5e-05, 46.906958]], "positions": [[1.403274, 1.410541, 0.009466], [1.226007, 1.535953, 7.9787], [1.231861, 1.530842, 15.962569], [4.015701, 1.253662, 7.978453], [4.021369, 1.25997, 15.953305], [1.410104, 4.124532, 0.009939], [1.508299, 4.270257, 7.978653], [1.502381, 4.263196, 15.955081], [4.297993, 3.987966, 7.978406], [4.29222, 3.992728, 15.962392], [5.523748, 5.525608, 2.014444], [5.523835, 5.52395, 9.973191], [5.523111, 5.52517, 17.949394], [2.761927, 2.763756, 1.969132], [2.762197, 2.76195, 9.973191], [2.763921, 2.760564, 17.963069], [1.501473, 1.256977, 3.988545], [1.508299, 1.253642, 11.967729], [1.60388, 1.158743, 19.998065], [4.296202, 1.531218, 3.989142], [4.297993, 1.535933, 11.967977], [4.353668, 1.59238, 19.934721], [1.227913, 3.996393, 3.98901], [1.226007, 3.987946, 11.967682], [1.169721, 3.929455, 19.92989], [4.020497, 4.271433, 3.98869], [4.015701, 4.270238, 11.967929], [3.919675, 4.363631, 19.997406], [-2.4e-05, 5.52498, 5.991839], [0.000165, 5.52393, 13.962467], [2.761305, 2.762581, 5.974976], [2.761803, 2.76193, 13.962467], [2.76033, 2.762729, 21.93159], [-0.0003, 0.00142, 0.092614], [-0.0, 5.52396, 7.978553], [0.000126, 5.524027, 15.954745], [2.762, 2.76196, 7.978553], [2.762357, 2.761738, 15.95824], [0.000272, 5.52321, 4.027], [-0.0, 5.52394, 11.967829], [-0.000405, 5.522769, 19.95127], [2.762826, 2.761664, 3.939651], [2.762, 2.76194, 11.967829], [2.761939, 2.760905, 19.963449], [2.761612, 5.524936, 1.97226], [2.761964, 5.52395, 9.973191], [2.761605, 5.523374, 17.931778], [5.525127, 2.760984, 1.970018], [5.52395, 2.76195, 9.973191], [-0.000611, 2.761122, 17.928218], [2.761991, 5.52443, 5.979056], [2.762036, 5.52393, 13.962467], [0.001484, 2.760232, 5.974427], [5e-05, 2.76193, 13.962467], [0.003756, 2.761603, 22.137955], [1.407646, 1.395746, 23.844632], [1.418127, 1.386946, 31.541902], [1.417486, 1.387065, 39.229441], [4.093024, 1.374119, 23.84049], [4.105719, 1.386898, 31.544693], [4.106812, 1.386986, 39.231066], [4.113597, 1.403737, 0.009865], [1.430029, 4.14858, 23.842159], [1.418179, 4.137024, 31.541917], [1.417683, 4.137937, 39.229977], [4.115044, 4.127075, 23.846015], [4.105771, 4.136976, 31.544708], [4.106785, 4.137857, 39.231603], [4.120007, 4.117884, 0.009412], [4.4e-05, 5.523967, 25.808991], [0.001878, 5.524042, 33.495105], [0.000712, 0.002438, 41.184733], [2.761516, 2.76069, 25.739871], [2.7601, 2.761979, 33.432403], [2.761476, 2.762257, 41.125135], [1.376643, 1.340693, 27.698748], [1.37494, 1.343815, 35.385603], [1.375454, 1.344299, 43.082748], [4.149743, 1.343702, 27.69733], [4.148846, 1.343735, 35.382868], [4.148902, 1.344845, 43.081939], [1.373742, 4.179387, 27.698062], [1.375011, 4.180244, 35.385569], [1.374989, 4.183673, 43.082254], [4.147024, 4.182094, 27.697148], [4.148917, 4.180164, 35.382834], [4.148158, 4.184335, 43.081559], [5.525042, 5.520569, 21.898092], [5.5225, 5.523529, 29.590526], [5.521979, 5.523937, 37.273332], [5.523733, 5.527688, 44.960489], [2.763249, 2.76184, 29.651069], [2.763757, 2.762, 37.336034], [2.760985, 2.764096, 45.048355], [-0.000812, 5.52318, 23.871492], [-5.1e-05, 5.523961, 31.543305], [-0.000542, 5.524564, 39.223811], [2.761072, 2.761346, 23.843446], [2.761949, 2.761961, 31.543305], [2.761842, 2.762298, 39.232459], [2.762222, 2.763596, 0.08511], [-0.000397, 5.523392, 27.701449], [-7.1e-05, 5.52399, 35.384218], [0.000228, 5.523491, 43.067473], [2.761926, 2.761256, 27.694457], [2.761929, 2.76199, 35.384218], [2.762818, 2.76081, 43.096266], [2.761206, 5.523198, 25.787338], [2.761697, 5.523956, 33.463743], [2.761747, 5.523527, 41.152853], [5.523417, 2.761254, 25.73764], [5.523654, 2.762007, 33.463775], [5.524188, 2.762197, 41.144563], [2.761469, 5.522661, 22.067615], [2.761854, 5.523698, 29.620414], [2.76216, 5.524023, 37.304694], [2.762158, -0.000656, 44.991965], [-5.7e-05, 2.761932, 29.608338], [0.000203, 2.761972, 37.304662], [0.0025, 2.762065, 44.981585]]}}, "run_times": ["r²SCAN relaxation of a strained layer in the DFT code, 4 runs (20 atoms): 28 to 124 s each on 16 vCPUs (Intel Xeon).", "r²SCAN bands and permittivity of a strained layer in the DFT code, 2 runs (20 atoms): 89 to 218 s each on 16 vCPUs (AMD EPYC, Intel Xeon).", "r²SCAN, HSE06, dielectric-dependent hybrid and spin–orbit levels of a strained layer in the DFT code, 2 runs (20 atoms): 134 to 256 s each on 16 vCPUs (Intel Xeon).", "r²SCAN relaxation of the superlattice (120 atoms): 242 s on 16 vCPUs (Intel Xeon)."]}